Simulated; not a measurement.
{"formula": "Ag2SO3", "space_group": "P2_1/c", "property": "point defect", "of": {"defect": "Ag vacancy", "site": ["Ag", "4e", 0.069, 0.0217, 0.2027]}, "method": {"name": "HSE06 supercell at one k-point, with the atoms held where r²SCAN left them after a search in PBEsol, and corrected for its size", "program": "VASP 6.6.1, with our DFT code for the band gap and the permittivities, and pydefect 0.10.1 for the correction", "known_error": "This sort of defect wasn't checked systematically, but donors' levels deeper than 0.1 eV were 0.3 eV from measured ones on average, and anion vacancies' 0.5 eV; it binds localised holes less deeply than our study in r²SCAN, by up to 2 eV in the widest gaps."}, "notes": ["Charges from +1 to −1 were calculated, in a supercell of 96 atoms whose images lie 12.2 Å apart. There, at one mean-value k-point, away from Γ, VASP relaxed twelve defect structures with PBEsol, and then, with r²SCAN, the best at each charge that the defect held. A relaxation stops, often at its first step in the second functional, once it is predicted to gain under 4 meV more in the first or 8 meV in the second, and that gain is counted. One that runs out of steps may have up to 50 meV left. The size correction (after Kumagai and Oba) uses a static permittivity of 8.4 to 11.1 by axis. Of two sites it is on the one that is lowest at a charge of −1, by 0.04 eV in PBEsol. Its other charges were started only there, and on another site its levels may differ.", "The remaining notes are on the crystal's structure and ground state.", "r²SCAN puts Cu's and Ag's filled d levels too high, so such a compound's gap is typically 0.8 to 1.5 eV too narrow, and can close."], "caution": "Some of these results are doubtful; see the notes after them.", "structure": {"cell": {"a": 4.603, "b": 8.01, "c": 10.276, "beta": 111.88}, "sites": [["Ag", "4e", 0.069, 0.0217, 0.2027], ["Ag", "4e", 0.3652, 0.1129, 0.5641], ["S", "4e", 0.313, 0.7076, 0.6201], ["O", "4e", 0.1644, 0.6238, 0.1281], ["O", "4e", 0.3086, 0.6944, 0.4721], ["O", "4e", 0.3462, 0.2196, 0.784]], "relaxed_in": "r²SCAN", "starting_structure": "a measured one from the Crystallography Open Database"}, "values": {"host_band_gap_eV": 3.51, "stable_charges": [0, -1], "further_charges_may_be_stable": true, "transition_levels": [{"charges": "0/-1", "above_valence_band_eV": null, "below_conduction_band_eV": null}]}, "ground_state": {"method": "r²SCAN", "program": "our DFT code", "energy_above_hull_meV_per_atom": 97, "magnetic_order": "none"}, "notes_on_the_results": {"notes": ["VASP then ran HSE06 on two of the defect's structures and on the perfect cell, with the atoms held. Those are the states that were stable in r²SCAN or might become so, and the hybrid hasn't tested any other charge. The valence-band top is the perfect cell's highest level, moved by r²SCAN's step from its k-point to the true top, and the gap of 3.5 eV is HSE06's by our DFT code.", "As the Fermi level rises through the gap, the defect's charge goes from 0 to −1. (0/−1) isn't settled: at a charge of 0, the study in r²SCAN, with self-interaction taken out, traps its hole, and the hybrid binds it less than that study does, and by under 0.6 eV if at all, on a structure from that study. It isn't known whether the defect can turn positive.", "Counting from the valence-band top, the study from r²SCAN's energies, in the same gap, has (0/−1) at 0.67 eV. That study's energy at a charge of 0 isn't plain r²SCAN's, whose self-interaction tends to spread a carrier. The trapped hole's energy is taken from its orbital, as calculated in the same structure without that carrier.", "At a charge of −1, its 4 nearest O (at first 2.41 to 2.76 Å away) move about 0.15 Å outwards, and its nearest S (at first 2.46 Å away) moves about 0.05 Å inwards.", "With self-interaction taken out, the study in r²SCAN traps a hole 0.67 eV from the valence-band top, at a charge of 0. Methods can differ by half an eV or more on such a carrier, even on one structure.", "These further numbers aren't settled. A state at a charge of 0 isn't counted, since a carrier is bound less than in r²SCAN with its self-interaction taken out. If it is counted, then by HSE06's own states, at 0 and −1, (0/−1) lies 0.30 eV above the valence-band top. The energy of so spread a hole depends on the cell. At its one k-point, the perfect crystal's highest filled level lies 0.12 eV below the valence-band top, and the hole gains up to 0.09 eV by exchange with itself.", "No starting structure put a second hole into the first one's distortion, so a state with two may lie lower than any here, which would deepen its level or add one.", "HSE06 often makes so wide a gap too narrow, by a few tenths of an eV or, in the widest, by over 2 eV, so levels may lie further from one edge or both than is given, and one just inside the true gap may be missed."]}, "run_times": {"this_property": ["Our DFT code, r²SCAN single point (24 atoms, 36 k-points): 14 s on 4 vCPUs (AMD EPYC).", "Our DFT code, HSE06 single point with band energies (24 atoms, 45 k-points, bands at 3 k-points): 5.0 min on 16 vCPUs (AMD EPYC).", "Our DFT code, r²SCAN single point with band energies (24 atoms, 64 k-points, bands at 4 k-points): 10 s on 16 vCPUs (AMD EPYC).", "Our DFT code, r²SCAN DFPT Γ-point phonons, permittivity and Born charges with their ground state (24 atoms, 54 k-points, further k-points of its own for the field's response): 6 s on one H100 GPU.", "pydefect, finite-size charge corrections, 22 runs: 2 to 4 s each on 4 vCPUs, summing to 63 s.", "Its runs, timed or not, include those on the perfect crystal, and the semilocal search for the defect's structures."]}}